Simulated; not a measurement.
{"formula": "C10Cl8", "space_group": "P2_1/c", "property": "relaxed structure and formation energy", "method": {"name": "r²SCAN+rVV10", "program": "dft", "known_error": "On crystals of molecules or chains in our tests, it missed measured formation enthalpies by 0.07 eV per atom and volumes by 3% on average. Its competing phases and elements may have used any of our builds. Put on one zero, their energies agreed within 0.13 meV per atom in nine of ten, but about one magnetic run in fifty ended in another state."}, "notes": ["The hull is built from a list of measured and predicted phases of these elements, in the same method. Most of those were relaxed by a learned potential and then loosely by DFT, which in a few left the potential's cell as it was.", "The cohesive energy is relative to free atoms, and not to free molecules.", "A label such as C1 counts that element's sites, in the structure's order.", "The formation energy is relative to graphite and Cl₂ molecules.", "Our list of phases has no other structure of this formula, so none was compared.", "The relaxed crystal is itself among the listed phases, one from the Materials Project.", "In a crystal of molecules, the gap in r²SCAN+rVV10 was typically 35 to 45% narrower than by G₀W₀ in our tests."], "values": {"formation_energy_eV_per_atom": -0.051, "energy_above_hull_meV_per_atom": 128, "cohesive_energy_eV_per_atom": 4.92, "band_gap_eV": 2.27, "gap_is_direct": false, "least_direct_gap_eV": 2.32, "density_g_per_cm3": 2.17, "volume_Å3_per_atom": 17.13, "magnetic_order": "none", "dimensions_of_bonding": 0, "is_polar": false, "nearest_neighbours_Å": {"C–C": 1.38, "C–Cl": 1.71}, "neighbours": {"C1 and C5": "3 C at 1.43 to 1.44 Å", "C2, C3, C4, C6, C7, C8, C9 and C10": "2 C at 1.38 to 1.43 Å (120 to 121° apart) and 1 Cl at 1.71 to 1.72 Å", "Cl1, Cl2, Cl3, Cl4, Cl5, Cl6, Cl7 and Cl8": "1 C at 1.71 to 1.72 Å"}, "lowest_mixture_of_other_formulas": [{"formula": "C2Cl6", "space_group": "Pnma", "share_of_atoms": 0.593, "formation_energy_eV_per_atom": -0.301, "structure_is_from": "the Materials Project"}, {"formula": "C", "share_of_atoms": 0.407}], "energy_above_that_mixture_meV_per_atom": 128}, "measured": ["Measured at 100 K: a = 9.719 Å, b = 7.160 Å, c = 19.414 Å and β = 111.33° (IUCrJ, 2017; COD 1544749). The relaxed volume is 2.0% smaller. In the measured cell, the relaxed fractional coordinates put every atom within 0.06 Å of its measured place.", "Measured: volume 17.48 Å³/atom (100 K, diffraction)."], "structure": {"cell": {"a": 9.655, "b": 7.086, "c": 19.317, "beta": 111.02}, "sites": [["C", "4e", 0.0334, 0.1245, 0.2373], ["C", "4e", 0.0578, 0.1752, 0.1162], ["C", "4e", 0.0946, 0.6797, 0.4181], ["C", "4e", 0.1075, 0.1294, 0.316], ["C", "4e", 0.1248, 0.1243, 0.1924], ["C", "4e", 0.1238, 0.6185, 0.3006], ["C", "4e", 0.1855, 0.6376, 0.3769], ["C", "4e", 0.2596, 0.1053, 0.3477], ["C", "4e", 0.277, 0.0723, 0.2267], ["C", "4e", 0.3433, 0.0636, 0.3029], ["Cl", "4e", 0.0176, 0.1822, 0.3759], ["Cl", "4e", 0.1608, 0.2435, 0.5662], ["Cl", "4e", 0.1757, 0.7356, 0.5099], ["Cl", "4e", 0.2454, 0.5694, 0.2563], ["Cl", "4e", 0.3487, 0.1178, 0.4417], ["Cl", "4e", 0.3726, 0.6151, 0.4226], ["Cl", "4e", 0.3777, -0.0074, 0.1754], ["Cl", "4e", 0.4748, 0.4986, 0.156]], "relaxed_in": "r²SCAN+rVV10", "before_relaxation": {"source": "a measured one from the Crystallography Open Database", "space_group": "P2_1/c", "cell": {"a": 9.719, "b": 7.16, "c": 19.414, "beta": 111.33}, "sites": [["C", "4e", 0.0337, 0.1267, 0.2368], ["C", "4e", 0.0566, 0.1763, 0.1158], ["C", "4e", 0.0951, 0.6808, 0.4184], ["C", "4e", 0.1077, 0.1314, 0.3156], ["C", "4e", 0.1242, 0.1268, 0.1923], ["C", "4e", 0.1237, 0.6209, 0.3012], ["C", "4e", 0.1856, 0.64, 0.3772], ["C", "4e", 0.2591, 0.108, 0.3475], ["C", "4e", 0.2767, 0.0769, 0.2269], ["C", "4e", 0.343, 0.0681, 0.3029], ["Cl", "4e", 0.0182, 0.1842, 0.375], ["Cl", "4e", 0.1589, 0.2438, 0.5659], ["Cl", "4e", 0.1768, 0.7361, 0.5101], ["Cl", "4e", 0.244, 0.5712, 0.257], ["Cl", "4e", 0.3483, 0.1202, 0.4414], ["Cl", "4e", 0.3723, 0.6183, 0.423], ["Cl", "4e", 0.3778, 0.0001, 0.176], ["Cl", "4e", 0.4751, 0.5061, 0.1557]]}}, "notes_on_the_results": {"notes": ["DFT reaches this structure both by itself and after a learned potential has taken the relaxation's first steps. No distortion of lower symmetry was looked for, except any that an order of spins or orbitals brings, so the crystal may be unstable against one.", "The strongest bonds, judged by their lengths, form separate C₁₀Cl₈ groups, and the shortest contact between those is Cl–Cl at 3.37 Å.", "No moments survive from a start with parallel spins.", "The band gap is indirect, from the zone-boundary point k = (0.5, 0, 0) to a point near k = (0, 0.11, 0). The least direct gap lies at a point near k = (0.12, 0, −0.05). Here k is in the reciprocal axes of the conventional cell."]}, "run_times": {"relaxation_and_ground_state": ["The learned potential PET-MAD, first guess at the structure, which DFT may not use (72 atoms): 24 s on 4 vCPUs (Intel Xeon).", "r²SCAN+rVV10 single point, 2 runs (72 atoms, spin-polarised): 16 s (8 k-points) and 21 s (9 k-points) on 16 vCPUs (Intel Xeon).", "r²SCAN+rVV10 relaxation, 5 runs (72 atoms): from 12 s (8 k-points, 2 steps) to 32 s (9 k-points, 9 steps) on 16 vCPUs (Intel Xeon), summing to 97 s.", "r²SCAN+rVV10 single point with band energies, 3 runs (72 atoms, 8 k-points): from 40 s (bands at 37 k-points) to 57 s (bands at 54 k-points) on 16 vCPUs (Intel Xeon), summing to 2.5 min.", "Together these used 77 vCPU-minutes."]}}